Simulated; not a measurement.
{"formula": "CsGaSe3", "space_group": "P2_1/c", "property": "point defect", "of": {"defect": "Cl on Se's site", "site": ["Se", "4e", 0.5025, 0.6702, 0.6908]}, "method": {"name": "HSE06 supercell at one k-point, with the atoms held where r²SCAN+rVV10 left them after a search in PBEsol, and corrected for its size", "program": "VASP 6.6.1, with our DFT code for the band gap and the permittivities, and pydefect 0.10.1 for the correction"}, "notes": ["Charges from +1 to −1 were calculated, in a supercell of 60 atoms whose images lie 11.4 Å apart. There, at one mean-value k-point, away from Γ, VASP relaxed 14 defect structures with PBEsol, and then, with r²SCAN+rVV10, the best at each charge that the defect held. A relaxation stops, often at its first step in the second functional, once it is predicted to gain under 4 meV more in the first or 8 meV in the second, and that gain is counted. One that runs out of steps may have up to 50 meV left. The size correction (after Kumagai and Oba) uses a static permittivity of 6.8 to 10.6 by axis. Of three sites it is on the one that is lowest at a charge of +1, by 0.05 and 1.01 eV in PBEsol. Its other charges were started only there, and on another site its levels may differ.", "Only the nearest neighbours are listed, so longer bonds may be left out.", "The remaining notes are on the crystal's structure and ground state.", "The gap in r²SCAN+rVV10 is typically 20 to 30% too narrow, by our tests."], "caution": "Some of these results are doubtful; see the notes after them.", "values": {"host_band_gap_eV": 2.73, "stable_charges": [1, -1], "transition_levels": [{"charges": "+1/-1", "above_valence_band_eV": 1.22, "below_conduction_band_eV": 1.51}]}, "structure": {"cell": {"a": 7.633, "b": 12.934, "c": 6.677, "beta": 105.87}, "sites": [["Cs", "4e", 0.2432, 0.0803, 0.2081], ["Ga", "4e", 0.321, 0.7268, 0.3588], ["Se", "4e", 0.0508, 0.6757, 0.8632], ["Se", "4e", 0.2112, 0.5747, 0.153], ["Se", "4e", 0.5025, 0.6702, 0.6908]], "relaxed_in": "r²SCAN+rVV10", "starting_structure": "a measured one from the Crystallography Open Database"}, "ground_state": {"method": "r²SCAN+rVV10", "program": "our DFT code", "energy_above_hull_meV_per_atom": 5, "magnetic_order": "none"}, "notes_on_the_results": {"notes": ["VASP then ran HSE06 on three of the defect's structures and on the perfect cell, with the atoms held. Those are the states that were stable in r²SCAN or might become so, and the hybrid hasn't tested any other charge. The valence-band top is the perfect cell's highest level, moved by r²SCAN's step from its k-point to the true top, and the gap of 2.7 eV is HSE06's by our DFT code.", "As the Fermi level rises through the gap, the defect's charge goes from +1 to −1. (+1/−1) lies 1.22 eV above the valence-band top and 1.51 eV below the conduction-band bottom. It takes more than one electron at once (negative U), and there the charge 0 lies 0.16 eV higher.", "Counting from the valence-band top, the study from r²SCAN+rVV10's energies, in the same gap, has (+1/−1) at 1.13 eV.", "At a charge of +1, it has 2 Ga at 2.39 to 2.46 Å, where Se had 2 Ga at 2.40 Å, and lies 0.3 Å off the site. At a charge of −1, it has 1 Ga at 2.26 Å, where Se had 2 Ga at 2.40 Å (of which 1 Ga is now 3.98 Å away), and lies 0.7 Å off the site, and one Se atom has moved 1.2 Å towards the defect's site.", "HSE06 often makes so wide a gap too narrow, by a few tenths of an eV or, in the widest, by over 2 eV, so levels may lie further from one edge or both than is given, and one just inside the true gap may be missed."], "on_the_method": {"known_error": "Twenty donors' levels were 0.13 eV from measured ones on average, but the eight deeper than 0.1 eV were 0.3 off and the worst 1.2."}}, "run_times": {"this_property": ["Our DFT code, r²SCAN single point (20 atoms, 20 k-points): 20 s on 4 vCPUs (AMD EPYC).", "Our DFT code, r²SCAN single point (20 atoms, 60 k-points): 9 s on 16 vCPUs (AMD EPYC).", "Our DFT code, r²SCAN single point with band energies, 4 runs (20 atoms): from 15 s (20 k-points, bands at 27 k-points) to 37 s (40 k-points, bands at 4 k-points) on 16 vCPUs, summing to 91 s.", "Our DFT code, HSE06 single point with band energies (20 atoms, 18 k-points, bands at 3 k-points): 3.3 min on 32 vCPUs (Intel Xeon).", "Our DFT code, r²SCAN DFPT Γ-point phonons, permittivity and Born charges with their ground state (20 atoms, 32 k-points, further k-points of its own for the field's response): 3.2 min on 16 vCPUs (Intel Xeon).", "pydefect, finite-size charge corrections, 15 runs: 2 to 3 s each on 4 vCPUs, summing to 35 s.", "Its runs, timed or not, include those on the perfect crystal, and the semilocal search for the defect's structures."]}}